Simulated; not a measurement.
{"property": "migration barrier, by several methods", "host": "ZnO", "host_structure": "wurtzite", "defect": "interstitial Ni", "charge": 2, "unpaired_electrons": 2, "definition": "The highest point of the lowest path that was found on which the guest can travel without end in at least one direction, counted from the defect's lowest form (a form is a relaxed local minimum), at a fixed charge and spin. As for diffusion in equilibrium, the path needn't pass through that form, though a guest that starts there has to get out of it first. The guest may take a host atom's site while that atom stays beside it (within 3.3 Å for the lowest form, unless the path has a lower one, and about 4.7 Å on the way, or 0.3 Å more in the larger cell). It leaves out the energy to form the defect, and any trapping at others. That path is r²SCAN's, for travel within the (0 0 1) plane. A rough first look in r²SCAN tried the charges +2, +1 and 0. This one was taken as the lowest of those over part of the gap. It needn't be the stable one at a given Fermi level.", "in_every_method": "The structures are r²SCAN's, in fixed supercells on the host's r²SCAN lattice, and the other methods' values are at those. A method shares the doubts of those that it builds on. There is no zero-point, thermal or spin–orbit term, and the two functionals have no added dispersion term. The number of unpaired electrons is held. A charged cell has a uniform background, and no correction, which would nearly cancel in a barrier.", "check_against_measurements": "The only measured barriers of interstitials in oxides were of H, Li and He in TiO₂, SnO₂ and In₂O₃. The methods agreed far better with each other than with those. The search can miss a lower form or path, which no later method would mend, and a measured barrier can include trapping or be along a harder direction.", "methods": [{"method": "r²SCAN", "program": "dft", "how": "Plane-wave PAW DFT, on the host's r²SCAN lattice, with the supercell fixed and all atoms free. Forms were relaxed from many starts and joined by climbing-image elastic bands, in r²SCAN at 420 eV, in 96 sites with one mean-value k-point. The search then went on from its low forms and hops in 300 sites with one mean-value k-point. In all it took 72 relaxations and 67 bands in r²SCAN. r²SCAN's barrier is from single points on the deciding structures, at 520 eV with 2×2×2 k-points. Those runs were made earlier, and aren't among the times below.", "known_error": "It missed 5 measured barriers in oxides by 0.42 eV on average (at worst 1.16 too low).", "barrier_eV": 1.11}, {"method": "HSE06", "program": "dft", "how": "r²SCAN's value, plus the change from r²SCAN to HSE06 in self-consistent single points, in 96 sites at 520 eV with one mean-value k-point.", "known_error": "It missed 5 measured barriers in oxides by 0.44 eV on average (at worst 1.17 too low).", "barrier_eV": 1.22}, {"method": "RPA+ on r²SCAN's orbitals", "program": "dft", "how": "r²SCAN's value, plus the change from r²SCAN to exact exchange with random-phase correlation and a local short-range correction, evaluated once on r²SCAN's orbitals. That is for the whole cell of 96 sites at 500 eV, without the cores' correlation, at the one k-point (½, ½, 0).", "known_error": "It missed 5 measured barriers in oxides by 0.47 eV on average (at worst 1.16 too low). Another k-point moved its change by up to 0.24 eV in a test with a small gap, and by 0.03 or less in four others.", "barrier_eV": 1.26, "each_run_with_its_scf": ["45.1 minutes on 32 vCPUs, with 35 GiB", "46.9 minutes on 32 vCPUs, with 35 GiB"]}, {"method": "RPA+ on HSE06's orbitals", "program": "dft", "how": "HSE06's value, plus the change from HSE06 to exact exchange with random-phase correlation and a local short-range correction, evaluated once on HSE06's orbitals. That is for the whole cell of 96 sites at 500 eV, without the cores' correlation, at the one k-point (½, ½, 0).", "known_error": "It missed 5 measured barriers in oxides by 0.47 eV on average (at worst 1.16 too low). Other k-points moved its change by up to 0.05 eV in five hops in Si and Ge.", "barrier_eV": 1.32, "each_run_with_its_scf": ["92.8 minutes on 60 vCPUs, with 49 GiB", "42.3 minutes on 60 vCPUs, with 49 GiB"]}, {"method": "CCSD(T) embedded in RPA+", "program": "dft", "how": "The value in RPA+ on HSE06's orbitals, plus the change when coupled cluster with singles, doubles and perturbative triples replaces it for a region around the defect, in the same cell and at the same k-point. It keeps about 8 to 11 virtual natural orbitals for each occupied one, with an MP2 correction for more. The rest of the crystal stays in RPA+.", "known_error": "It missed 5 measured barriers in oxides by 0.46 eV on average (at worst 1.13 too low). A larger region or more virtual orbitals moved it by up to 0.03 eV in five simple closed-shell hops.", "why_null": "It wasn't run, since a region of whole shells, with all the nearest neighbours of the atoms that change, would have over about 33 occupied orbitals, the limit that was set for these machines' memory.", "barrier_eV": null}], "structures": {"about": "r²SCAN's places in the smaller cell, in Å, of the atoms near the change, at the minimum and then at the saddle, where like atoms are paired by nearness. The saddle needn't lie beside the minimum, so the arrows needn't show a single hop, and an atom's periodic image may be nearer to the guest than the place that is shown.", "unit_cell_ang": [[3.235, 0.0, 0.0], [-1.618, 2.802, 0.0], [0.0, 0.0, 5.211]], "supercell_ang": [[0.0, 0.0, 10.422], [0.0, 11.207, 0.0], [-9.705, -5.603, 0.0]], "atoms": ["Ni 0.00 0.00 0.00 → -0.16 -1.10 0.75", "Zn 0.00 -1.96 1.90 → 0.79 -2.55 2.44", "O -1.52 -0.88 1.09 → -1.90 -0.78 0.94", "O 1.53 -0.88 1.08 → 1.64 -1.03 1.16", "O 0.00 -1.86 3.83 → 0.08 -1.90 4.04", "O 0.00 -3.75 1.16 → 0.10 -3.82 1.21", "O 0.00 -1.74 -1.33 → -0.04 -1.77 -1.20", "O 0.00 1.77 1.09 → 0.00 1.79 1.18", "O 1.51 0.87 -1.34 → 1.62 0.97 -1.42", "O -1.51 0.88 -1.34 → -1.63 1.03 -1.52", "Zn 1.88 -1.09 -0.97 → 1.78 -0.89 -1.00", "Zn -1.89 -1.08 -0.97 → -1.89 -0.82 -1.13", "Zn 0.00 2.18 -0.97 → -0.01 1.88 -0.81", "O 1.60 -4.66 3.76 → 1.57 -4.60 3.74", "Zn 1.62 -4.69 1.79 → 1.72 -4.90 1.76", "Zn 0.00 -3.75 4.44 → -0.06 -3.85 4.64", "Zn 1.70 0.99 1.90 → 1.65 0.94 1.84", "Zn -1.70 0.99 1.90 → -1.70 1.02 1.83", "Zn 3.22 -1.85 1.78 → 3.40 -1.91 1.79", "O 3.21 -1.85 3.75 → 3.18 -1.87 3.75", "Zn 1.62 -0.93 4.46 → 1.69 -0.85 4.59", "O 3.22 -3.72 1.15 → 3.22 -3.76 1.19", "Zn 0.00 -3.70 -0.80 → 0.01 -3.75 -0.78", "Zn -1.62 -4.69 1.79 → -1.58 -4.68 1.82", "Zn -1.62 -0.93 4.46 → -1.61 -0.94 4.43", "Zn -3.21 -1.85 1.78 → -3.29 -1.89 1.80"]}, "run_times": ["r²SCAN single point, in the DFT code, 2 runs (97 atoms): 20 to 35 s each on 16 vCPUs (AMD EPYC).", "HSE06 single point, in the DFT code, 2 runs (97 atoms): 147 to 306 s each on 16 vCPUs (AMD EPYC).", "RPA+ single point on r²SCAN's orbitals, in the DFT code, 2 runs (97 atoms): 2,708 to 2,813 s each on 32 vCPUs (AMD EPYC).", "RPA+ single point on HSE06's orbitals, in the DFT code, 2 runs (97 atoms): 2,541 to 5,573 s each on 60 vCPUs (AMD EPYC, Intel Xeon)."]}